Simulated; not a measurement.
{"formula": "K2AgPbBr6", "space_group": "P2_1/c", "property": "orbital make-up of the electronic states", "method": {"name": "r²SCAN+rVV10, with Löwdin's projections of the states", "program": "our DFT code", "known_error": "In our tests on 61 crystals, our DFT code and VASP agreed within 0.05 eV on a centre and 1 point on a share nine times in ten, but another choice of orbitals often changes a share by 10 to 60% of itself, and typically moves a centre by 0.1 eV, or by 0.3 for an early metal's d and 0.7 for a metal's p."}, "notes": ["Our DFT code projects the states on free atoms' orbitals, made orthogonal by Löwdin's method, and our own script averages over energy, so counts and shares are approximate.", "A shell's centre is the mean energy of the middle 80% of its filled states, over all its element's atoms, and its marks are the means around their 10% and 90% points. Its count includes its share of the bonds, so a formally empty shell has one too.", "Energies are from the Fermi level, and states are counted down to −12 eV, or −17 for K 3p, Pb 6s, Pb 6p and Br 4p. A shell may have gaps between its marks, so its centre is a mean and needn't be a level. Weight in a distant band can pull a mark far out, and the centre too.", "Densities of states are of both spins, and are converged to about 5%, except beside narrow peaks and in dips. Those at the Fermi level are averaged over about 0.1 eV, so beside a steep edge they take in its tail.", "The empty d shell of K isn't projected on, though those of Ca, Sr and Ba are. So the other atoms' figures take in part of that weight, and can read up to about a fifth higher than they would beside one of those three.", "The rest of the states lies in shells that aren't named, such as most elements' outer s, or in no orbital, as between the atoms. Most metals' empty p shells aren't projected on, so their neighbours' counts and shares take in part of that weight.", "These states are calculated without spin–orbit coupling, which would split Br 4p and Pb 6p."], "caution": "The crystal's structure or ground state is in some doubt; see the notes after the results.", "structure": {"cell": {"a": 7.414, "b": 7.939, "c": 13.02, "beta": 124.08}, "sites": [["K", "4e", 0.2157, 0.0865, 0.7478], ["Ag", "2a", 0, 0, 0], ["Pb", "2d", 0.5, 0, 0.5], ["Br", "4e", 0.1314, 0.1996, 0.4495], ["Br", "4e", 0.2585, 0.6886, 0.4523], ["Br", "4e", 0.3427, 0.0182, 0.2416]], "relaxed_in": "r²SCAN+rVV10", "starting_structure": "a calculated one from the Alexandria database"}, "values": {"filled_shells": {"K 3p": {"electrons_per_atom": 6.0, "centre_eV": -12.7, "lower_mark_eV": -12.8, "upper_mark_eV": -12.6}, "Ag 4d": {"electrons_per_atom": 9.7, "centre_eV": -3.05, "lower_mark_eV": -4.1, "upper_mark_eV": -1.1}, "Pb 6s": {"electrons_per_atom": 1.8, "centre_eV": -7.09, "lower_mark_eV": -9.3, "upper_mark_eV": -1.2}, "Pb 6p": {"electrons_per_atom": 1.5, "centre_eV": null, "lower_mark_eV": null, "upper_mark_eV": -1.7}, "Br 4p": {"electrons_per_atom": 5.5, "centre_eV": -2.03, "lower_mark_eV": -3.8, "upper_mark_eV": -1.0}}, "states_at_the_fermi_level_per_eV_per_atom": 0.22, "mean_states_per_eV_per_atom_in_ranges_from_the_fermi_level": {"−1.5 to 0 eV": 0.88, "−0.3 to 0 eV": 0.23, "0 to 0.3 eV": 0.24, "0 to 1.5 eV": 0.067}, "shares_at_the_fermi_level_percent": {"Br 4p": 67, "Ag 4d": 15, "Pb 6s": 14, "Pb 6p": 2, "the rest": 2}, "states_at_the_fermi_level_per_eV_per_atom_of_its_element": {"Ag 4d": 0.32, "Pb 6s": 0.32, "Pb 6p": 0.037, "Br 4p": 0.25}}, "ground_state": {"method": "r²SCAN+rVV10", "program": "our DFT code", "energy_above_hull_meV_per_atom": 24, "magnetic_order": "none"}, "notes_on_the_results": {"notes": ["Part of Pb 6p lies far down, among the s bands, which pull its lower mark down to −14.4 eV, and can pull its centre too, which comes out at −4.85 eV, so neither is given as a value.", "Within 1.5 eV of the Fermi level the density of states, per eV and atom and averaged over about 0.1 eV, is highest (2.99) at −1.30 eV. It stays above half of that from −1.68 to −1.23 eV, which reaches beyond those 1.5 eV. Within 1.5 eV of the Fermi level it is lowest (0.000) at the upper end of that range.", "The remaining notes are on the crystal's structure and ground state.", "In our runs, under 1% of the halogen-rich crystals that began from a measured structure were metals without moments. So the real crystal may distort, split its valences or take moments, and have a gap, though HSE06 seldom opened one in such a metal's own structure."]}, "run_times": {"this_property": ["Our DFT code, r²SCAN+rVV10 single point with density of states (20 atoms, 100 k-points, 486-point k-mesh for the density of states): 2.3 min on 16 vCPUs (Intel Xeon)."]}}